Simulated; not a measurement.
{"material": "amorphous SiO₂/largely crystalline HfO₂ with an oxide layer of 75% Pb and 25% Th", "family": "dipole layers between amorphous silica and largely crystalline hafnia", "design": {"dopant": "Pb", "codopant": "Th", "share": 25}, "added_cations_1e14_per_cm2": {"Pb": 5.44, "Th": 1.81}, "method": "Learned potentials made this structure. NEP89 quenched the two films, and PET-MAD relaxed them, and then, with every mass set to 25 u, melted the middle of the stack at 5000 K, held it at 3200 K for 4.5 ps, cooled it to 1400 K in 9 ps and then to 100 K, and relaxed it. r²SCAN at 500 eV (PAW, Γ point, dipole correction) then relaxed it for up to 12 steps, towards 0.12 eV/Å. Atoms tagged 0 stayed where the potentials put them, and those tagged 2 moved as one body. The undoped stacks' and crystalline oxides' values were calculated beforehand in the DFT code, with the same PAW files. A threshold shift is the vacuum step of a blank, which is the same stack with a layer of HfO₂, less this stack's.", "check_against_measurements": "This method missed its check: for six elements, differences between mean shifts were 0.32 V off, where 0.25 was allowed and predicting no change gives 0.44. That supports a large change's direction, and not its size. The other quantities are unchecked. No measured shift was compared for Pb. No measured shift was compared for Th.", "limits": "There is no silicon channel, gate metal or fixed charge, and the layer was put at the interface by hand. The potentials have no explicit long-range electrostatics. PET-MAD's energies favour large dipoles more than r²SCAN's do, so it probably exaggerates differences between layers. The slab's free faces can set its gap. The melt's height is fixed by an assumed volume for each oxide, which the added thickness mostly repeats.", "note": "This is one small glass. Its step scatters from glass to glass by 0.6 to 1.2 V, depending on the layer, so only the mean of many is a prediction. A state's shares are as the DFT code divides it among the atoms, and another division would give other shares.", "zero_of_the_shifts": "The blank only adds HfO₂ to HfO₂, which should shift nothing, yet its vacuum step lies 0.26 ± 0.05 V from that of the stack with no layer, for an unknown cause. So the zero of these shifts is unsure by about that much, and those from the blank were mostly more negative than the measured ones.", "threshold_shift_of_all_cells_V": {"mean": -0.705, "standard_error": 0.078, "cells": 128, "mean_from_the_stack_with_no_layer": -0.44}, "r2SCAN": {"vacuum_step_hafnia_less_silica_eV": 0.028, "slab_gap_eV": 3.427, "highest_filled_state_shares": {"Si": 0.01, "O": 0.65, "Hf": 0.03, "Pb": 0.3, "Th": 0.01}, "lowest_empty_state_shares": {"Si": 0.04, "O": 0.43, "Hf": 0.0, "Pb": 0.5, "Th": 0.03}, "threshold_shift_V": -2.43, "largest_force_left_eV_per_angstrom": 0.034, "dopants": {"Pb": {"effective_coordination_number": 3.34, "oxygen_bond_angstrom": 2.349, "share_of_its_oxygens_on_Si": 0.53, "share_of_its_oxygens_on_Hf": 0.42}, "Th": {"effective_coordination_number": 5.91, "oxygen_bond_angstrom": 2.35, "share_of_its_oxygens_on_Si": 0.62, "share_of_its_oxygens_on_Hf": 0.31}}, "Si_O_Si_bridges": 42, "oxygens_on_one_Si": 12, "O_O_bonds": 0}, "structure_from_the_learned_potentials": {"cell_angstrom": [10.5, 10.5, 30.0], "elements": "Si O O O O O Si Si Si O O Si O O O O Si O Si O O Si Si O O O Si O O Si O O Si Si O Si O Si O O Si Si Si O O O O O Si O O O O O O O O O Si O O O Si O Si O Si O O O Si O Hf Hf Hf O O O O O O O O O O O O Hf Hf Hf O O Hf Hf Hf O Hf Hf O Hf Hf O O O O O Hf O O O Hf Hf O Hf O O O Hf O Hf O O O O O O O O Hf O O O O O O Hf Hf Hf O Hf O O O O Pb O O Th Pb O Th O O Pb O Pb O O Pb O Pb O", "tags": "111000101110100101011000000101000111100011001001010100101011011010010101222211222112211111121122212121211122111121112212211112222212212122211122111111111111111111", "positions_angstrom": [[0.702, 7.358, 17.133], [8.981, 5.425, 10.067], [6.349, 1.952, 12.513], [1.648, 9.165, 5.811], [3.771, 7.743, 5.433], [7.476, 1.032, 6.074], [9.043, 7.541, 13.103], [8.667, 5.42, 8.487], [2.072, 5.778, 12.849], [8.859, 1.289, 12.08], [0.397, 2.788, 11.365], [5.131, 8.196, 6.22], [0.693, 0.596, 13.049], [7.151, 5.95, 8.367], [3.136, 3.356, 7.376], [2.683, 10.416, 15.404], [9.757, 3.975, 6.464], [3.662, 1.516, 12.688], [4.71, 3.02, 7.348], [1.02, 5.72, 11.487], [1.903, 4.154, 9.68], [0.182, 9.459, 6.427], [2.316, 7.725, 6.129], [6.136, 0.165, 8.096], [9.752, 8.157, 6.089], [8.655, 4.036, 7.653], [6.038, 0.501, 6.536], [2.517, 8.713, 12.123], [9.465, 2.635, 5.659], [8.162, 5.262, 11.481], [4.958, 1.707, 6.41], [1.26, 6.576, 5.71], [10.224, 6.617, 6.274], [5.087, 0.896, 12.379], [2.209, 4.114, 12.653], [1.35, 4.084, 11.218], [6.194, 6.809, 14.073], [5.891, 5.716, 7.378], [1.317, 1.88, 8.678], [0.708, 3.971, 7.182], [5.853, 1.28, 9.4], [3.693, 7.736, 11.644], [0.189, 0.71, 8.836], [9.818, 6.382, 7.846], [5.211, 8.137, 11.918], [0.458, 9.828, 8.003], [9.933, 0.17, 5.711], [8.064, 3.704, 11.729], [9.016, 1.282, 6.427], [9.051, 5.968, 12.632], [6.062, 6.858, 6.204], [0.103, 0.336, 10.404], [9.345, 1.273, 8.048], [4.539, 5.926, 8.27], [5.118, 0.568, 10.689], [2.402, 7.455, 7.739], [6.7, 5.968, 11.514], [9.585, 5.311, 5.536], [10.454, 1.252, 11.812], [3.414, 7.618, 10.049], [4.741, 8.423, 7.791], [5.521, 10.301, 13.55], [6.41, 7.227, 12.534], [5.104, 2.772, 8.892], [7.616, 2.181, 11.562], [5.697, 9.625, 5.713], [1.774, 3.389, 8.247], [9.917, 6.305, 17.14], [5.662, 4.224, 6.778], [3.523, 6.271, 12.301], [3.788, 7.325, 8.546], [7.274, 1.806, 10.012], [4.431, 4.607, 24.127], [7.931, 9.86, 24.146], [6.181, 1.943, 23.031], [7.931, 0.828, 22.753], [2.487, 7.404, 20.827], [7.788, 7.268, 18.886], [6.182, 8.565, 24.515], [4.432, 3.354, 22.542], [7.934, 8.609, 22.56], [9.661, 9.947, 20.771], [1.117, 5.125, 19.328], [6.179, 5.754, 24.56], [6.178, 0.508, 24.567], [6.473, 8.788, 16.053], [7.581, 4.332, 15.842], [2.668, 6.458, 19.037], [4.454, 9.106, 20.401], [5.932, 6.254, 19.281], [6.172, 7.518, 20.92], [4.431, 0.827, 22.745], [7.908, 8.793, 20.384], [0.828, 3.43, 20.391], [4.43, 9.861, 24.142], [0.93, 0.828, 22.746], [0.931, 4.608, 24.133], [7.988, 3.522, 20.389], [4.433, 8.606, 22.559], [9.674, 6.122, 19.364], [7.929, 4.607, 24.131], [9.604, 7.433, 20.893], [2.681, 0.511, 24.563], [2.7, 9.984, 20.711], [5.864, 5.586, 17.369], [4.412, 7.643, 18.956], [2.682, 7.197, 23.04], [9.677, 3.315, 24.506], [6.319, 4.704, 20.512], [8.078, 2.178, 18.872], [4.604, 3.391, 20.387], [1.002, 9.003, 20.464], [9.684, 8.567, 24.516], [6.339, 0.917, 18.874], [0.404, 2.443, 18.71], [0.833, 10.299, 18.824], [7.931, 6.082, 22.747], [9.68, 1.946, 23.035], [9.638, 4.674, 20.806], [9.682, 7.198, 23.041], [2.683, 5.756, 24.56], [0.694, 7.668, 18.813], [4.028, 5.109, 19.517], [9.686, 2.126, 20.934], [2.714, 2.649, 20.732], [2.682, 3.315, 24.498], [0.926, 3.355, 22.549], [9.682, 0.51, 24.567], [2.681, 1.944, 23.029], [7.93, 3.355, 22.546], [10.293, 8.369, 12.516], [9.681, 5.755, 24.561], [0.932, 6.08, 22.746], [8.055, 10.137, 18.74], [0.931, 8.606, 22.559], [9.666, 0.835, 19.296], [0.931, 9.862, 24.142], [6.182, 7.198, 23.039], [6.18, 3.313, 24.5], [5.907, 3.447, 16.7], [6.228, 2.131, 20.822], [1.575, 6.658, 14.048], [4.432, 6.08, 22.742], [2.681, 8.568, 24.513], [7.351, 0.165, 15.106], [8.988, 7.636, 14.69], [7.718, 8.196, 12.413], [7.513, 6.684, 16.127], [2.728, 2.275, 14.498], [0.51, 8.648, 16.241], [1.331, 9.147, 14.218], [8.368, 4.71, 18.643], [6.513, 1.437, 16.785], [2.631, 0.813, 17.82], [5.157, 2.746, 18.548], [9.503, 3.718, 16.94], [4.539, 10.439, 18.749], [4.53, 3.241, 15.467], [0.708, 8.046, 10.52], [6.271, 10.025, 20.531], [4.61, 8.655, 14.936], [2.17, 6.678, 17.085]]}, "structure_after_r2SCAN": {"cell_angstrom": [10.5, 10.5, 30.0], "elements": "Si O O O O O Si Si Si O O Si O O O O Si O Si O O Si Si O O O Si O O Si O O Si Si O Si O Si O O Si Si Si O O O O O Si O O O O O O O O O Si O O O Si O Si O Si O O O Si O Hf Hf Hf O O O O O O O O O O O O Hf Hf Hf O O Hf Hf Hf O Hf Hf O Hf Hf O O O O O Hf O O O Hf Hf O Hf O O O Hf O Hf O O O O O O O O Hf O O O O O O Hf Hf Hf O Hf O O O O Pb O O Th Pb O Th O O Pb O Pb O O Pb O Pb O", "tags": "111000101110100101011000000101000111100011001001010100101011011010010101222211222112211111121122212121211122111121112212211112222212212122211122111111111111111111", "positions_angstrom": [[0.635, 7.518, 16.798], [8.991, 5.38, 10.054], [6.287, 1.942, 12.477], [1.648, 9.165, 5.811], [3.771, 7.743, 5.433], [7.476, 1.032, 6.074], [8.99, 7.718, 12.904], [8.667, 5.42, 8.487], [1.98, 5.878, 12.8], [8.818, 1.368, 12.052], [0.319, 2.895, 11.274], [5.131, 8.196, 6.22], [0.665, 0.781, 13.007], [7.151, 5.95, 8.367], [3.136, 3.356, 7.376], [2.709, 10.468, 15.237], [9.757, 3.975, 6.464], [3.597, 1.567, 12.525], [4.71, 3.02, 7.348], [0.992, 5.802, 11.384], [1.924, 4.185, 9.651], [0.182, 9.459, 6.427], [2.316, 7.725, 6.129], [6.136, 0.165, 8.096], [9.752, 8.157, 6.089], [8.655, 4.036, 7.653], [6.038, 0.501, 6.536], [2.485, 8.83, 11.994], [9.465, 2.635, 5.659], [8.12, 5.314, 11.45], [4.958, 1.707, 6.41], [1.26, 6.576, 5.71], [10.224, 6.617, 6.274], [5.016, 0.897, 12.304], [2.136, 4.214, 12.611], [1.312, 4.163, 11.165], [6.188, 6.945, 13.859], [5.891, 5.716, 7.378], [1.317, 1.88, 8.678], [0.708, 3.971, 7.182], [5.854, 1.29, 9.389], [3.643, 7.808, 11.594], [0.189, 0.71, 8.836], [9.818, 6.382, 7.846], [5.175, 8.199, 11.682], [0.458, 9.828, 8.003], [9.933, 0.17, 5.711], [7.971, 3.77, 11.774], [9.016, 1.282, 6.427], [8.998, 6.097, 12.562], [6.062, 6.858, 6.204], [0.071, 0.386, 10.4], [9.345, 1.273, 8.048], [4.539, 5.926, 8.27], [5.102, 0.556, 10.628], [2.402, 7.455, 7.739], [6.678, 6.039, 11.353], [9.585, 5.311, 5.536], [10.401, 1.364, 11.756], [3.32, 7.545, 10.025], [4.741, 8.423, 7.791], [5.397, 10.275, 13.44], [6.386, 7.34, 12.323], [5.104, 2.772, 8.892], [7.556, 2.241, 11.556], [5.697, 9.625, 5.713], [1.774, 3.389, 8.247], [9.888, 6.433, 16.769], [5.662, 4.224, 6.778], [3.456, 6.397, 12.353], [3.788, 7.325, 8.546], [7.259, 1.856, 9.997], [4.333, 4.774, 23.713], [7.834, 10.026, 23.731], [6.083, 2.11, 22.616], [7.833, 0.994, 22.339], [2.431, 7.595, 20.428], [7.707, 7.369, 18.497], [6.085, 8.732, 24.101], [4.334, 3.521, 22.128], [7.837, 8.776, 22.146], [9.551, 10.109, 20.369], [1.057, 5.262, 18.953], [6.081, 5.921, 24.146], [6.08, 0.675, 24.152], [6.414, 8.846, 15.928], [7.564, 4.434, 15.496], [2.592, 6.613, 18.671], [4.356, 9.242, 19.992], [5.824, 6.391, 18.906], [6.066, 7.672, 20.508], [4.333, 0.994, 22.331], [7.818, 8.932, 19.972], [0.738, 3.565, 19.983], [4.333, 10.028, 23.728], [0.833, 0.995, 22.332], [0.833, 4.775, 23.719], [7.908, 3.658, 19.971], [4.336, 8.774, 22.145], [9.609, 6.247, 18.999], [7.832, 4.774, 23.717], [9.506, 7.592, 20.49], [2.583, 0.678, 24.149], [2.612, 10.164, 20.269], [5.802, 5.674, 17.008], [4.323, 7.785, 18.527], [2.585, 7.364, 22.626], [9.58, 3.482, 24.092], [6.246, 4.836, 20.093], [7.967, 2.313, 18.452], [4.515, 3.533, 19.979], [0.908, 9.182, 20.07], [9.586, 8.734, 24.102], [6.236, 1.041, 18.49], [0.282, 2.6, 18.296], [0.724, 10.449, 18.424], [7.834, 6.249, 22.333], [9.582, 2.112, 22.62], [9.552, 4.822, 20.426], [9.585, 7.365, 22.627], [2.585, 5.923, 24.146], [0.623, 7.798, 18.465], [3.942, 5.264, 19.157], [9.588, 2.275, 20.514], [2.618, 2.791, 20.313], [2.584, 3.482, 24.084], [0.829, 3.522, 22.135], [9.584, 0.677, 24.153], [2.583, 2.111, 22.615], [7.833, 3.522, 22.131], [10.252, 8.504, 12.288], [9.583, 5.922, 24.147], [0.835, 6.247, 22.332], [7.961, 10.254, 18.324], [0.834, 8.773, 22.145], [9.552, 0.969, 18.88], [0.833, 10.029, 23.727], [6.084, 7.365, 22.625], [6.082, 3.48, 24.086], [5.882, 3.559, 16.323], [6.136, 2.276, 20.415], [1.377, 6.764, 13.934], [4.335, 6.247, 22.328], [2.583, 8.735, 24.099], [7.299, 0.145, 14.881], [8.9, 7.943, 14.468], [7.686, 8.305, 12.122], [7.498, 6.764, 15.872], [2.718, 2.353, 14.347], [0.39, 8.858, 16.004], [1.271, 9.294, 14.036], [8.352, 4.827, 18.22], [6.405, 1.529, 16.403], [2.557, 1.014, 17.542], [5.059, 2.873, 18.15], [9.537, 3.86, 16.52], [4.46, 10.548, 18.335], [4.52, 3.43, 15.068], [0.698, 8.044, 10.364], [6.18, 10.166, 20.133], [4.501, 8.654, 14.947], [2.12, 6.886, 16.713]]}, "run_times": ["melt and quench of 2 cells with the learned potential PET-MAD, 64 runs (162 atoms): 2,107 to 6,017 s each on 4 vCPUs (AMD EPYC, Intel Xeon).", "r²SCAN relaxation, 128 runs (162 atoms): 150 to 1,161 s each on 16 vCPUs (AMD EPYC, Intel Xeon).", "HSE06 single point, 4 runs (162 atoms): 513 to 1,019 s each on 16 vCPUs (AMD EPYC, Intel Xeon)."]}